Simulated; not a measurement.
{"formula": "CeMnSi2", "space_group": "Cmcm", "property": "surface energy and work function", "of": {"face": "(1 5 0)", "termination": "Mn, with 2 Si at 0.26 Å beneath it as cut"}, "method": {"name": "r²SCAN on a slab", "program": "dft", "known_error": "In our r²SCAN tests on four faces of Fe and Ni, work functions were 0.25 to 1.0 eV too low, and Fe's mean surface energy matched measurement; other magnets' are untested."}, "notes": ["The slab was started in the crystal's magnetic order, and no other was tried at the face.", "Its f electrons can settle in other orbitals than the crystal's, which isn't checked directly. In our tests that moved a metal's surface energy by about 0.1 J/m², and made an oxide's far too high.", "The surface stress is rough: in our test on one face of a metal, it went from 0.8 to 1.9 N/m with the mesh and the thickness.", "The moments are sizes, for each element's outermost atoms, however deep those lie. Each is within a sphere whose radius is about 0.4 of its atom's shortest bond, so a change in that bond at the face changes the value by that alone.", "The cut breaks 18.0 Ce–Si (3.11 to 3.18 Å), 10.8 Ce–Mn (3.35 to 3.37 Å), 3.6 Mn–Mn (2.92 Å), 3.6 Mn–Si (2.49 Å) and 3.6 Si–Si (2.42 Å) bonds per nm², for the two new faces together.", "The slab is bare and stoichiometric. A learned potential (PET-OMat) chose its cut and starting positions, from which r²SCAN relaxed it. A reconstruction may have been missed, and no other thickness was tried.", "The remaining notes are on the crystal's structure and ground state.", "r²SCAN leaves the 4f electron of trivalent Ce at the Fermi level, which can make an insulator a metal. A partly filled 4f shell has several states in r²SCAN, and a calculation can end in one that is up to 0.1 eV per atom above the lowest.", "r²SCAN can give a metal moments that are too large, or that the real one lacks, and can choose the wrong order."], "caution": "Some of these results are doubtful; see the notes after them.", "structure": {"cell": {"a": 4.15, "b": 17.548, "c": 4.099}, "sites": [["Ce", "4c", 0, 0.0989, 0.25], ["Mn", "4c", 0, 0.7503, 0.25], ["Si", "4c", 0, 0.329, 0.25], ["Si", "4c", 0, 0.4668, 0.25]], "relaxed_in": "r²SCAN", "starting_structure": "a measured one from the Crystallography Open Database", "slab": {"atoms": 32, "thickness_A": 10.7, "surface_cell": {"a": 4.1, "b": 13.59, "gamma": 90.0}}}, "values": {"surface_energy_J_per_m2": 1.14, "work_function_eV": 3.72, "tensile_surface_stress_averaged_over_directions_N_per_m": 0.7, "outer_atoms_move_out_from_slab_middle_A": {"Mn": -0.2}, "moment_within_spheres_of_topmost_atoms_μB": {"Mn": 3.83, "Ce": 0.96}, "their_moment_within_spheres_in_the_crystal_μB": {"Mn": 3.41, "Ce": 0.83}}, "ground_state": {"method": "r²SCAN", "program": "dft", "energy_above_hull_meV_per_atom": 0, "magnetic_order": "antiferromagnetic"}, "notes_on_the_results": {"notes": ["Those differ slightly, which adds to the error of any difference between the runs, and can by itself fail a check.", "The final run, on a finer mesh than the relaxation's, leaves forces of up to 0.12 eV/Å, so the moves are rough."]}, "run_times": {"this_property": ["The learned potential PET-OMat, first guess at the structure, which DFT may not use (8 atoms): 7 s on 4 vCPUs (AMD EPYC).", "The learned potential PET-OMat, screening and relaxations of candidate slabs, 3 runs (at most 96 atoms): from 24 s (1 face) to 2.7 min (14 faces) on 16 vCPUs (AMD EPYC), summing to 3.6 min.", "r²SCAN relaxation in a fixed cell, with its SCF unconverged, 2 runs (27 k-points, spin-polarised, cell with vacuum): 14 min (32 atoms) and 15 min (40 atoms) on 16 vCPUs (AMD EPYC).", "r²SCAN relaxation in a fixed cell, 2 runs (27 k-points, spin-polarised, cell with vacuum): 53 min (32 atoms, 6 steps) and 2.4 h (40 atoms, 7 steps) on 32 vCPUs (AMD EPYC).", "r²SCAN single point, with its SCF unconverged, 2 runs (56 k-points, spin-polarised, cell with vacuum): 39 min (32 atoms) and 68 min (40 atoms) on 16 vCPUs (AMD EPYC).", "r²SCAN single point, 2 runs (56 k-points, spin-polarised, cell with vacuum): 64 min (40 atoms) and 76 min (32 atoms) on 32 vCPUs (AMD EPYC).", "r²SCAN single point, 4 runs (spin-polarised): from 46 s (16 atoms, 196 k-points, cell with vacuum) to 89 s (8 atoms, 1,568 k-points) on 16 vCPUs, summing to 4.2 min.", "r²SCAN relaxation in a fixed cell (16 atoms, 81 k-points, spin-polarised, cell with vacuum, 4 steps): 25 s on 16 vCPUs (AMD EPYC).", "Together these used 220 vCPU-hours.", "These runs were for 3 cuts of its faces together."]}}